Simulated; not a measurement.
{"formula": "C21H14F2OS", "space_group": "P2_1", "property": "electric field gradients and quadrupole couplings", "method": {"name": "r²SCAN+rVV10", "program": "dft", "known_error": "In our tests on 74 crystals, 83 quadrupole couplings of various elements lay typically 10% from the measured ones, and within 25% four times in five, though small ones can be far off."}, "notes": ["The gradients are for atoms at rest. Vzz is the tensor's principal value of largest size. A coupling is the size of eQVzz/h, for the isotope's tabulated quadrupole moment Q (Stone, IAEA, INDC(NDS)-0833, 2021). A site's number counts its element's sites in the structure's order.", "Our tests had no ²H. Where water or a CH₃, NH₃ or NH₄ group turns, a measured coupling is an average, and can be far smaller.", "The remaining notes are on the crystal's structure and ground state.", "In a crystal of molecules, the gap in r²SCAN+rVV10 was typically 35 to 45% narrower than by G₀W₀ in our tests."], "caution": "Some of these results are doubtful; see the notes after them.", "structure": {"cell": {"a": 10.772, "b": 7.043, "c": 11.402, "beta": 117.02}, "sites": [["C", "2a", 0.0032, 0, 0.0416], ["C", "2a", 0.0314, 0.1801, 0.2308], ["C", "2a", 0.0332, 0.4904, 0.4841], ["C", "2a", 0.059, 0.6635, 0.3123], ["C", "2a", 0.0572, 0.5869, 0.8861], ["C", "2a", 0.0844, 0.1581, 0.7645], ["C", "2a", 0.1147, 0.5791, 0.4353], ["C", "2a", 0.1101, 0.9892, 0.5926], ["C", "2a", 0.146, 0.0076, 0.083], ["C", "2a", 0.1743, 0.1892, 0.274], ["C", "2a", 0.1712, 0.0734, 0.7177], ["C", "2a", 0.2095, 0.5835, 0.9316], ["C", "2a", 0.2287, 0.1032, 0.1984], ["C", "2a", 0.2632, 0.6025, 0.84], ["C", "2a", 0.302, 0.5644, 0.0652], ["C", "2a", 0.3206, 0.0737, 0.7983], ["C", "2a", 0.4049, 0.6054, 0.8768], ["C", "2a", 0.4322, 0.0597, 0.7709], ["C", "2a", 0.4448, 0.57, 0.1045], ["C", "2a", 0.4821, 0.7333, 0.3969], ["C", "2a", 0.4928, 0.5912, 0.01], ["H", "2a", 0.0116, 0.7509, 0.7117], ["H", "2a", 0.0611, 0.4229, 0.048], ["H", "2a", 0.081, 0.4202, 0.5789], ["H", "2a", 0.1261, 0.7322, 0.2774], ["H", "2a", 0.1301, 0.2222, 0.8612], ["H", "2a", 0.175, 0.9204, 0.5557], ["H", "2a", 0.1931, 0.9411, 0.0273], ["H", "2a", 0.1916, 0.6149, 0.7365], ["H", "2a", 0.2426, 0.2623, 0.3641], ["H", "2a", 0.264, 0.5488, 0.1379], ["H", "2a", 0.3772, 0.7439, 0.3161], ["H", "2a", 0.4442, 0.6193, 0.8052], ["H", "2a", 0.459, 0.3609, 0.599], ["H", "2a", 0.476, 0.7166, 0.4891], ["O", "2a", 0.3653, 0.0924, 0.9317], ["S", "2a", 0.4285, 0.0244, 0.6182], ["F", "2a", 0.2545, 0.5821, 0.511], ["F", "2a", 0.3673, 0.1128, 0.2389]], "relaxed_in": "r²SCAN+rVV10", "starting_structure": "a measured one from the Crystallography Open Database"}, "values": {"sites": {"C1": {"Vzz_1e21_V_per_m2": 2.85, "asymmetry": 0.02}, "C2": {"Vzz_1e21_V_per_m2": 2.91, "asymmetry": 0.05}, "C3": {"Vzz_1e21_V_per_m2": 2.34, "asymmetry": 0.22}, "C4": {"Vzz_1e21_V_per_m2": 2.29, "asymmetry": 0.23}, "C5": {"Vzz_1e21_V_per_m2": 2.38, "asymmetry": 0.37}, "C6": {"Vzz_1e21_V_per_m2": 3.1, "asymmetry": 0.17}, "C7": {"Vzz_1e21_V_per_m2": -4.45, "asymmetry": 0.85}, "C8": {"Vzz_1e21_V_per_m2": 3.02, "asymmetry": 0.15}, "C9": {"Vzz_1e21_V_per_m2": 2.47, "asymmetry": 0.2}, "C10": {"Vzz_1e21_V_per_m2": 2.35, "asymmetry": 0.22}, "C11": {"Vzz_1e21_V_per_m2": 2.04, "asymmetry": 0.6}, "C12": {"Vzz_1e21_V_per_m2": 2.21, "asymmetry": 0.4}, "C13": {"Vzz_1e21_V_per_m2": -4.44, "asymmetry": 0.82}, "C14": {"Vzz_1e21_V_per_m2": 2.43, "asymmetry": 0.1}, "C15": {"Vzz_1e21_V_per_m2": 2.18, "asymmetry": 0.11}, "C16": {"Vzz_1e21_V_per_m2": -3.15, "asymmetry": 0.85}, "C17": {"Vzz_1e21_V_per_m2": 2.46, "asymmetry": 0.24}, "C18": {"Vzz_1e21_V_per_m2": -1.12, "asymmetry": 0.81}, "C19": {"Vzz_1e21_V_per_m2": 2.12, "asymmetry": 0.41}, "C20": {"Vzz_1e21_V_per_m2": 2.69, "asymmetry": 0.09}, "C21": {"Vzz_1e21_V_per_m2": -3.57, "asymmetry": 0.57}, "H1": {"Vzz_1e21_V_per_m2": 2.87, "asymmetry": 0.07, "isotope": "2H", "quadrupole_coupling_size_MHz": 0.199, "highest_NQR_line_MHz": 0.152}, "H2": {"Vzz_1e21_V_per_m2": 2.85, "asymmetry": 0.06, "isotope": "2H", "quadrupole_coupling_size_MHz": 0.197, "highest_NQR_line_MHz": 0.151}, "H3": {"Vzz_1e21_V_per_m2": 2.86, "asymmetry": 0.06, "isotope": "2H", "quadrupole_coupling_size_MHz": 0.198, "highest_NQR_line_MHz": 0.151}, "H4": {"Vzz_1e21_V_per_m2": 2.88, "asymmetry": 0.06, "isotope": "2H", "quadrupole_coupling_size_MHz": 0.199, "highest_NQR_line_MHz": 0.152}, "H5": {"Vzz_1e21_V_per_m2": 2.87, "asymmetry": 0.06, "isotope": "2H", "quadrupole_coupling_size_MHz": 0.198, "highest_NQR_line_MHz": 0.151}, "H6": {"Vzz_1e21_V_per_m2": 2.88, "asymmetry": 0.07, "isotope": "2H", "quadrupole_coupling_size_MHz": 0.199, "highest_NQR_line_MHz": 0.153}, "H7": {"Vzz_1e21_V_per_m2": 2.86, "asymmetry": 0.06, "isotope": "2H", "quadrupole_coupling_size_MHz": 0.197, "highest_NQR_line_MHz": 0.151}, "H8": {"Vzz_1e21_V_per_m2": 2.93, "asymmetry": 0.07, "isotope": "2H", "quadrupole_coupling_size_MHz": 0.203, "highest_NQR_line_MHz": 0.156}, "H9": {"Vzz_1e21_V_per_m2": 2.89, "asymmetry": 0.07, "isotope": "2H", "quadrupole_coupling_size_MHz": 0.2, "highest_NQR_line_MHz": 0.154}, "H10": {"Vzz_1e21_V_per_m2": 2.9, "asymmetry": 0.07, "isotope": "2H", "quadrupole_coupling_size_MHz": 0.201, "highest_NQR_line_MHz": 0.154}, "H11": {"Vzz_1e21_V_per_m2": 2.85, "asymmetry": 0.04, "isotope": "2H", "quadrupole_coupling_size_MHz": 0.197, "highest_NQR_line_MHz": 0.15}, "H12": {"Vzz_1e21_V_per_m2": 2.9, "asymmetry": 0.06, "isotope": "2H", "quadrupole_coupling_size_MHz": 0.2, "highest_NQR_line_MHz": 0.153}, "H13": {"Vzz_1e21_V_per_m2": 2.81, "asymmetry": 0.03, "isotope": "2H", "quadrupole_coupling_size_MHz": 0.194, "highest_NQR_line_MHz": 0.147}, "H14": {"Vzz_1e21_V_per_m2": 2.77, "asymmetry": 0.04, "isotope": "2H", "quadrupole_coupling_size_MHz": 0.191, "highest_NQR_line_MHz": 0.146}, "O": {"Vzz_1e21_V_per_m2": 14.5, "asymmetry": 0.38, "Vzz_axis": "at 38° to its shortest bond (to C)", "isotope": "17O", "quadrupole_coupling_size_MHz": 8.99, "highest_NQR_line_MHz": 2.63}, "S": {"Vzz_1e21_V_per_m2": -26.7, "asymmetry": 0.66, "isotope": "33S", "quadrupole_coupling_size_MHz": 44.8, "highest_NQR_line_MHz": 24.0}, "F1": {"Vzz_1e21_V_per_m2": 27.2, "asymmetry": 0.19}, "F2": {"Vzz_1e21_V_per_m2": 27.4, "asymmetry": 0.17}}}, "ground_state": {"method": "r²SCAN+rVV10", "program": "dft", "energy_above_hull_meV_per_atom": 215, "magnetic_order": "none"}, "notes_on_the_results": {"notes": ["By Löwdin's projections, O's p orbital along the axis of Vzz holds 1.27 electrons, and the two across it 1.68 each on average. These counts move charge from anions to cations, so they compare only between sites with like neighbours, and to about 0.03 electron. In our tests such counts followed large changes of a gradient, but not always those of about 10%.", "Where the asymmetry is near 1, Vzz's sign and axis say little.", "The remaining notes are on the crystal's structure and ground state.", "Its volume ends 5% smaller than in the measured structure from which it began. The calculation leaves out thermal and zero-point expansion."]}, "run_times": {"this_property": ["r²SCAN+rVV10 single point with electric field gradients (78 atoms, 60 k-points): 24 s on 16 vCPUs (AMD EPYC).", "r²SCAN+rVV10 single point (78 atoms, 60 k-points): 75 s on 16 vCPUs (Intel Xeon).", "Together these used 26 vCPU-minutes."]}}